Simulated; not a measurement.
{"formula": "W2TeS3", "space_group": "P-6m2", "property": "effective masses", "method": {"name": "r²SCAN+rVV10 without spin–orbit coupling or phonons, as the bare bands' conductivity masses, averaged over each edge's carriers at 300 K", "program": "The DFT code and BoltzTraP2 26.3.1", "known_error": "Our tests don't cover masses that fail their checks, or that are from a gap under 0.1 eV."}, "notes": ["Carrier masses, by BoltzTraP2 on the DFT code's bands in r²SCAN+rVV10 without spin–orbit coupling, whose gap is 0.09 eV. They are averaged over the carriers in all of a band edge's valleys at 300 K, with one relaxation time. The figures in these notes are only a guide, and aren't given as values.", "Values are capped at 50 mₑ. A heavier mass is only rough, and the interpolation's noise can make it far too light."], "caution": "Some of these results are doubtful; see the notes after them.", "values": {"electron_mass_mₑ": null, "hole_mass_mₑ": null}, "structure": {"cell": {"a": 3.251, "c": 25.922}, "sites": [["W", "1a", 0, 0, 0], ["W", "1b", 0, 0, 0.5], ["W", "2h", "1/3", "2/3", 0.2385], ["Te", "2h", "1/3", "2/3", 0.4259], ["S", "2g", 0, 0, 0.1793], ["S", "2g", 0, 0, 0.2978], ["S", "2h", "1/3", "2/3", 0.0593]], "relaxed_in": "r²SCAN+rVV10", "starting_structure": "a calculated one from the Alexandria database"}, "ground_state": {"method": "r²SCAN+rVV10", "program": "dft", "energy_above_hull_meV_per_atom": 74, "magnetic_order": "none"}, "notes_on_the_results": {"notes": ["Electrons, whose edge lies at K: 0.29 mₑ in the ab plane and 26000 along c, with a harmonic mean of 0.44. Their density-of-states mass, with all bands and valleys, is 1.74 mₑ. Two bands meet at the edge, to within 5 meV.", "Holes, whose edge lies at M: 0.34 mₑ in the ab plane and over 100000 along c, with a harmonic mean of 0.51. Their density-of-states mass, with all bands and valleys, is 2.97 mₑ. At the edge's own wavevector, the next band lies 1.63 eV lower. Among the states within 0.1 eV of the edge, that vertical distance falls to about 1.59 eV.", "With a gap under 0.1 eV the masses are unsure, since a slight error in the levels could close it, or change a light mass greatly.", "The remaining notes are on the crystal's structure and ground state.", "Learned potentials relaxed some other structures of this formula and put them higher, and DFT didn't calculate them, so one may still be lower.", "In r²SCAN+rVV10, a gap as narrow as this crystal's is often half the real one, or less.", "Spin–orbit coupling takes the ground state's density of states at the Fermi level from 0.00 to 0.02 per eV per atom."]}, "run_times": {"this_property": ["r²SCAN+rVV10 single point with band energies, 6 runs (12 atoms, 288 k-points): from 11 s (bands at 42 k-points) to 28 s (bands at 320 k-points) on 16 vCPUs (AMD EPYC), summing to 1.9 min.", "r²SCAN+rVV10 single point with band energies (12 atoms, 288 k-points, bands at 2 k-points): 24 s on 4 vCPUs (AMD EPYC).", "BoltzTraP2, band interpolation and Boltzmann transport (12 atoms, 5 bands, 364 irreducible k-points): 26 s on 4 vCPUs (AMD EPYC).", "Together these used 33 vCPU-minutes."]}}